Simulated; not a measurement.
{"formula": "RuAsO4", "space_group": "I4_1md", "property": "dielectric response", "method": {"name": "PBEsol+U (U = 3.5 eV on Ru) perturbation theory, at 0 K, in its magnetic order", "program": "dft", "known_error": "In our tests of PBEsol on magnetic insulators, nearly all with a U, the electronic permittivity was typically 17% above the measured one (17 crystals, whose mean errors ran from 5 to 40%), and the static one typically 15% off, mostly too high, and at worst by about 43% (19, many measured at room temperature), but no tested crystal had a moment on a 4d or 5d metal."}, "notes": ["HSE06, or a U, can also open a gap in a crystal that is really a metal, and an insulator's response then doesn't apply to it.", "The indices and the reflectance, at normal incidence, hold well below the gap and above the vibrations, and the polarisability is by Clausius and Mossotti's relation. A single permittivity is a mean over directions, and the single index and the reflectance follow from the mean electronic permittivity. The principal indices are listed lowest first, and the birefringence is their spread.", "Tensors have x along a and y in the plane of a and b, and a Born tensor is that of the atom at its site's listed position, with a row for each direction of the field. An element's sites are numbered in the structure's order.", "The listed frequencies are harmonic, at Γ and transverse, with each degenerate set given once. Stability away from Γ wasn't calculated.", "The static permittivity is for a cell that keeps its shape, so it leaves out any part from a piezoelectric strain.", "The remaining notes are on the crystal's structure and ground state.", "Without a U, r²SCAN can turn an insulating oxide or halide with moments into a metal.", "r²SCAN can give a metal moments that are too large, or that the real one lacks, and can choose the wrong order."], "caution": "Some of these results are doubtful; see the notes after them.", "structure": {"cell": {"a": 6.345, "c": 6.021}, "sites": [["Ru", "4a", 0, 0, 0], ["As", "4a", 0, 0, 0.4878], ["O", "8b", 0, 0.1921, 0.7235], ["O", "8b", 0, 0.191, 0.2558]], "relaxed_in": "r²SCAN", "starting_structure": "a calculated one from the Alexandria database"}, "values": {"static_permittivity": 21.4, "electronic_permittivity": 8.54, "ionic_permittivity": 12.8, "refractive_index": 2.92, "principal_refractive_indices": [2.867, 2.867, 3.03], "birefringence": 0.163, "reflectance_below_the_gap": 0.24, "electronic_polarisability_Å3_per_formula_unit": 10.3, "static_permittivity_tensor": [[25.7, 0, 0], [0, 25.7, 0], [0, 0, 12.8]], "electronic_permittivity_tensor": [[8.22, 0, 0], [0, 8.22, 0], [0, 0, 9.18]], "born_charges_e": [{"site": "Ru", "mean": 2.1, "tensor": [[3.38, 0, 0], [0, 1.23, 0], [0, 0, 1.69]]}, {"site": "As", "mean": 5.05, "tensor": [[6.22, 0, 0], [0, 4.16, 0], [0, 0, 4.78]]}, {"site": "O1", "mean": -2.04, "tensor": [[-0.99, 0, 0], [0, -3.03, -0.44], [0, 0.16, -2.11]]}, {"site": "O2", "mean": -1.53, "tensor": [[-0.71, 0, 0], [0, -2.77, -0.26], [0, -0.33, -1.12]]}], "infrared_active_frequencies_cm-1": [164, 214, 271, 307, 323, 383, 471, 476, 543, 569, 581, 671, 695, 811], "permittivity_that_each_adds": [7.84, 0.69, 1.4, 0.04, 0.49, 0.14, 0.17, 0.85, 0.29, 0.0, 0.2, 0.0, 0.71, 0.01], "other_optical_frequencies_cm-1": [108, 224, 275, 307, 382, 392, 535, 581, 674, 821], "highest_polar_longitudinal_frequency_cm-1": 813}, "ground_state": {"method": "r²SCAN", "program": "dft", "energy_above_hull_meV_per_atom": 40, "magnetic_order": "antiferromagnetic"}, "notes_on_the_results": {"notes": ["In r²SCAN the gap is under 0.3 eV, so the crystal was relaxed again in PBEsol+U, with a U of 3.5 eV on Ru. These results are for that crystal, and the structure that is given is the one from which it began. The new cell is 0.2% smaller, and its gap on the k-mesh is 0.17 eV.", "The k-mesh may be coarse for the vibrations. It wasn't refined further, since a small error in their forces would change the static permittivity by under 4%.", "The least direct gap is only 0.92 eV in PBEsol+U, whose gaps are usually too narrow, so the electronic permittivity and the figures that grow with it may be too large. In our tests r²SCAN's ε∞ was 7% above measurement in GaAs, but 29% in Cu₂O, whose band edge has d states.", "Of the 12.8 that the ions add to the mean permittivity, 7.84 comes from the vibration at 164 cm⁻¹ (kinetic energy 62% As, 26% Ru and 13% O) and 1.40 from that at 271 cm⁻¹ (60% O and 33% Ru). The polar vibrations' mean frequency, weighted by what each adds and taken over inverse squares, is 195 cm⁻¹.", "The lowest optical vibration's kinetic energy is 100% O, and the highest one's 100% O.", "The crystal has no gap in r²SCAN, and a separate run found one of 0.78 eV in HSE06.", "With so narrow a gap the electronic permittivity can be far off.", "The remaining notes are on the crystal's structure and ground state.", "The ground state leaves out spin–orbit coupling, which is strong on Ru, and can change or remove the moments, and with them the order and any gap."]}, "run_times": {"this_property": ["PBEsol+U single point, 14 runs (12 atoms, spin-polarised): from 9 s (45 k-points, light settings) to 40 s (360 k-points) on 4 vCPUs (Intel Xeon), summing to 4.3 min.", "PBEsol+U search for the lowest filling of the orbitals, 2 runs (12 atoms, 3×3×3 k-mesh, spin-polarised, light settings): 9 to 34 s each on 4 vCPUs (Intel Xeon).", "PBEsol+U relaxation (12 atoms, 7×7×7 k-mesh, spin-polarised, 6 steps): 25 s on 16 vCPUs (Intel Xeon).", "PBEsol+U single point with band energies (12 atoms, 7×7×7 k-mesh, bands at 146 k-points, spin-polarised): 13 s on 16 vCPUs (AMD EPYC).", "PBEsol+U single point with band energies (12 atoms, 7×7×7 k-mesh, bands at 30 k-points, spin-polarised): 37 s on 4 vCPUs (Intel Xeon).", "PBEsol+U DFPT Γ-point phonons, permittivity and Born charges with their ground state (12 atoms, 192 k-points, further k-points of its own for the field's response, spin-polarised): 1.8 min on 16 vCPUs (Intel Xeon).", "Together these used 62 vCPU-minutes."]}}